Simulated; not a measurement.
{"formula": "Sr3Al2NbO9", "space_group": "P-3m1", "property": "magnetic moments under pressure", "method": {"name": "r²SCAN, from cells of slightly less and more volume with the shape and atoms relaxed, at 0 K", "program": "dft", "known_error": "In our tests of r²SCAN on three strongly magnetic metals, the net moment's fall with pressure was within 12% of the measured one in two of them, but three times too small in YFe₂, and in 29 crystals whose d ln m/d ln V was 1 or more, another meta-GGA found no magnetic order in half, and typically differed by a factor of two in the rest."}, "notes": ["The remaining notes are on the crystal's structure and ground state.", "r²SCAN can give a metal moments that are too large, or that the real one lacks, and can choose the wrong order."], "caution": "The crystal's structure or ground state is in some doubt; see the notes after the results.", "structure": {"cell": {"a": 5.453, "c": 6.724}, "sites": [["Sr", "1a", 0, 0, 0], ["Sr", "2d", "1/3", "2/3", 0.3239], ["Al", "2d", "1/3", "2/3", 0.8394], ["Nb", "1b", 0, 0, 0.5], ["O", "3e", 0.5, 0, 0], ["O", "6i", 0.1701, 0.8299, 0.671]], "relaxed_in": "r²SCAN", "starting_structure": "a calculated one from the Alexandria database"}, "values": {"log_moment_slope_with_log_volume": 0.3, "hydrostatic_bulk_modulus_GPa": 177}, "ground_state": {"method": "r²SCAN", "program": "dft", "energy_above_hull_meV_per_atom": 36, "magnetic_order": "antiferromagnetic", "kind_of_order_is_decided_in_this_method": false}, "notes_on_the_results": {"notes": ["With 2% less and more volume (steps of 0.02 in ln V), and the shape and atoms relaxed, in the same magnetic order, the pressure changes by +3.70 and −3.40 GPa, which is a bulk modulus of 177 GPa. Each 1% of volume changes a by 0.33% and c by 0.33%.", "The integral of the spin density's size, which is 0.07 μB per atom, changes by −0.61% when squeezed and by +0.60% when stretched, so d ln m/d ln V is 0.30.", "The remaining notes are on the crystal's structure and ground state.", "The magnetic order is undecided, since the lowest states are too close to rank with confidence.", "The ground state's Fermi level lies about 0.3 eV below a gap of about 3.4 eV, with 2 holes between them for every 30 atoms. The crystal's carriers and moments are those of holes in its anions' p bands. A functional without exact exchange spreads such holes too far, and so can a hybrid on the same symmetric structure. A real crystal would probably trap them, on single anions or in bonds between two, and not be a magnetic metal."]}, "run_times": {"this_property": ["r²SCAN relaxation in a fixed cell, 5 runs (30 atoms, 243 k-points, spin-polarised): from 28 s (2 steps) to 70 s (4 steps) on 16 vCPUs (Intel Xeon), summing to 4.1 min."]}}